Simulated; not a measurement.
{"formula": "RbAgHfTeSe2", "space_group": "P2_1/m", "property": "relaxed structure and formation energy", "method": {"name": "r²SCAN+rVV10", "program": "dft"}, "notes": ["A learned potential took the relaxation's first steps, and DFT finished it. No distortion of lower symmetry was looked for, except any that an order of spins or orbitals brings, so the crystal may be unstable against one.", "The values with spin–orbit coupling rest on a further run, with no atom moved. All the others leave it out.", "The hull is built from a list of measured and predicted phases of these elements, in the same method. Most of those were relaxed by a learned potential and then loosely by DFT, which in a few left the potential's cell as it was.", "In our tests the cohesive energies of 22 transition metals missed by 0.4 eV per atom on average, and a compound carries its elements' errors in proportion.", "A label such as Se1 counts that element's sites, in the structure's order.", "Our list of phases has no other structure of this formula, so none was compared.", "Its two gaps alone don't show whether spin–orbit coupling has inverted the bands.", "r²SCAN+rVV10 puts Cu's and Ag's filled d levels too high, so such a compound's gap is typically 0.6 to 1.1 eV too narrow, and can close."], "caution": "Some of these results are doubtful; see the notes after them.", "structure": {"cell": {"a": 8.71, "b": 4.011, "c": 10.268, "beta": 110.7}, "sites": [["Rb", "2e", 0.2264, 0.25, 0.2498], ["Ag", "2e", 0.0715, 0.25, 0.6017], ["Hf", "2e", 0.6814, 0.25, 0.154], ["Te", "2e", 0.7223, 0.25, 0.4408], ["Se", "2e", 0.1214, 0.25, 0.8696], ["Se", "2e", 0.5409, 0.25, 0.8724]], "relaxed_in": "r²SCAN+rVV10", "before_relaxation": {"source": "a calculated one from the Open Quantum Materials Database", "space_group": "P2_1/m", "cell": {"a": 8.769, "b": 4.027, "c": 10.506, "beta": 111.74}, "sites": [["Rb", "2e", 0.2354, 0.25, 0.2557], ["Ag", "2e", 0.0728, 0.25, 0.6049], ["Hf", "2e", 0.6836, 0.25, 0.1542], ["Te", "2e", 0.7221, 0.25, 0.4366], ["Se", "2e", 0.1198, 0.25, 0.8684], ["Se", "2e", 0.5407, 0.25, 0.8757]]}}, "values": {"formation_energy_eV_per_atom": -1.162, "energy_above_hull_meV_per_atom": 0, "cohesive_energy_eV_per_atom": 4.26, "band_gap_eV": 0.13, "gap_is_direct": false, "least_direct_gap_eV": 0.16, "density_g_per_cm3": 6.51, "volume_Å3_per_atom": 27.96, "magnetic_order": "none", "formation_energy_with_spin_orbit_eV_per_atom": -1.158, "band_gap_with_spin_orbit_eV": 0.11, "least_direct_gap_with_spin_orbit_eV": 0.14, "dimensions_of_bonding": 3, "is_polar": false, "nearest_neighbours_Å": {"Ag–Se": 2.63, "Hf–Se": 2.71, "Ag–Te": 2.83, "Rb–Se": 3.39}, "neighbours": {"Rb": "5 Se (2 at 3.39, 2 at 3.48 and 1 at 3.68 Å), 3 Te (2 at 3.65 and 1 at 4.06 Å), 2 Ag at 3.98 Å and 2 Rb at 4.01 Å", "Ag": "1 Se at 2.63 Å, 3 Te (2 at 2.83 and 1 at 2.90 Å), 2 Ag at 2.85 Å and 2 Hf at 3.34 Å [AgSeTe₃ tetrahedron, angles 90 to 120°]", "Hf": "5 Se (3 at 2.71 and 2 at 2.73 Å), 1 Te at 2.84 Å and 2 Ag at 3.34 Å [HfSe₅Te octahedron, angles 82 to 104°]", "Te": "3 Ag (2 at 2.83 and 1 at 2.90 Å), 1 Hf at 2.84 Å and 3 Rb (2 at 3.65 and 1 at 4.06 Å)", "Se1": "1 Ag at 2.63 Å, 2 Hf at 2.71 Å and 3 Rb (2 at 3.48 and 1 at 3.68 Å)", "Se2": "3 Hf (1 at 2.71 and 2 at 2.73 Å) and 2 Rb at 3.39 Å"}, "lowest_mixture_of_other_formulas": [{"formula": "HfSe2", "space_group": "P-3m1", "share_of_atoms": 0.312, "formation_energy_eV_per_atom": -1.545, "structure_is_from": "the Materials Project"}, {"formula": "RbAg3Te2", "space_group": "C2/m", "share_of_atoms": 0.25, "formation_energy_eV_per_atom": -0.451, "structure_is_from": "the Materials Project"}, {"formula": "Rb2HfSe3", "space_group": "Pnma", "share_of_atoms": 0.25, "formation_energy_eV_per_atom": -1.569, "structure_is_from": "Alexandria"}, {"formula": "Rb2Ag2HfTe4", "space_group": "C222", "share_of_atoms": 0.188, "formation_energy_eV_per_atom": -0.864, "structure_is_from": "OQMD"}], "energy_above_that_mixture_meV_per_atom": -12}, "notes_on_the_results": {"notes": ["With a gap as narrow as this crystal's, r²SCAN+rVV10 can put the wrong valley lowest, as it does in Ge.", "Through its 3 Te and 1 Se, Ag shares edges with 2 Ag and 2 Hf, and corners with 2 Ag (Ag–Te–Ag 90°) and 1 Hf. Through its 1 Te and 5 Se, Hf shares edges with 2 Ag and 4 Hf, and a corner with 1 Ag. That count leaves out Rb.", "The formation energy is relative to bcc Rb, fcc Ag, hcp Hf, trigonal Te and trigonal Se.", "No moments survive from a start with parallel spins.", "The band gap is indirect, from Γ to the zone-boundary point k = (0, 0, 0.5). The least direct gap lies at Γ. Here k is in the reciprocal axes of the conventional cell."], "on_the_method": {"known_error": "On compounds with a large volume per atom in our tests, it missed measured formation enthalpies by 0.06 eV per atom and volumes by 1.7% on average. Its competing phases and elements may have used any of our builds. Put on one zero, their energies agreed within 0.13 meV per atom in nine of ten, but about one magnetic run in fifty ended in another state."}}, "run_times": {"relaxation_and_ground_state": ["The learned potential PET-MAD, first guess at the structure, which DFT may not use (12 atoms): 17 s on 4 vCPUs (AMD EPYC).", "r²SCAN+rVV10 single point, 4 runs (12 atoms): from 14 s (36 k-points, light settings) to 26 s (32 k-points, spin-polarised) on 4 vCPUs (Intel Xeon), summing to 78 s.", "r²SCAN+rVV10 single point, 2 runs (12 atoms): 14 s (144 k-points) and 14 s (120 k-points) on 16 vCPUs (Intel Xeon).", "r²SCAN+rVV10 relaxation (12 atoms, 60 k-points, 7 steps): 27 s on 16 vCPUs (Intel Xeon).", "r²SCAN+rVV10 single point with band energies, 4 runs (12 atoms, 72 k-points): from 9 s (bands at 10 k-points) to 27 s (bands at 120 k-points) on 16 vCPUs (Intel Xeon), summing to 63 s.", "r²SCAN+rVV10+SOC single point with band energies, 2 runs (12 atoms, 36 k-points): 21 s (with a search for the band edges over many further k-points) and 38 s (bands at 13 k-points) on 16 vCPUs (Intel Xeon).", "Together these used 54 vCPU-minutes."]}}